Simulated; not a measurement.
{"formula": "TiCuZn11", "space_group": "C2/m", "property": "electric field gradients and quadrupole couplings", "method": {"name": "r²SCAN", "program": "dft", "known_error": "In our tests on 74 crystals, none a known magnet or with a U, 83 quadrupole couplings lay typically 10% from the measured ones, but small ones can be far off, and in four salts with nearly degenerate d orbitals Fe's Mössbauer splittings were mostly 1.6 to 3 times too large."}, "notes": ["The gradients are for atoms at rest. Vzz is the tensor's principal value of largest size. A coupling is the size of eQVzz/h, for the isotope's tabulated quadrupole moment Q (Stone, IAEA, INDC(NDS)-0833, 2021). A site's number counts its element's sites in the structure's order.", "At Ti, Zn1, Zn2, Zn3 and Zn4, a coarser mesh of k-points may change the gradient by up to a quarter, or by 0.04 × 10²¹ V/m² where it is small.", "The gradients are those of the magnetic state, whose order, uneven filling of the orbitals or slight distortion can give a site a gradient or an asymmetry that the structure's symmetry forbids. Where it makes a site's atoms differ, the largest is given. An NQR line leaves out the hyperfine field of that order, which would split it.", "The remaining notes are on the crystal's structure and ground state.", "r²SCAN can give a metal moments that are too large, or that the real one lacks, and can choose the wrong order."], "caution": "Some of these results are doubtful; see the notes after them.", "values": {"sites": {"Ti": {"Vzz_1e21_V_per_m2": -1.78, "asymmetry": 0.66, "isotope": "49Ti", "quadrupole_coupling_size_MHz": 10.7, "highest_NQR_line_MHz": 2.18}, "Cu": {"Vzz_1e21_V_per_m2": -0.96, "asymmetry": 0.45, "Vzz_axis": "at 37° to its shortest bond (to Zn)", "isotope": "63Cu", "quadrupole_coupling_size_MHz": 5.12, "highest_NQR_line_MHz": 2.64}, "Zn1": {"Vzz_1e21_V_per_m2": -2.48, "asymmetry": 0.69, "isotope": "67Zn", "quadrupole_coupling_size_MHz": 7.31, "highest_NQR_line_MHz": 2.04}, "Zn2": {"Vzz_1e21_V_per_m2": -1.6, "asymmetry": 0.73, "isotope": "67Zn", "quadrupole_coupling_size_MHz": 4.73, "highest_NQR_line_MHz": 1.31}, "Zn3": {"Vzz_1e21_V_per_m2": 2.74, "asymmetry": 0.62, "isotope": "67Zn", "quadrupole_coupling_size_MHz": 8.07, "highest_NQR_line_MHz": 2.27}, "Zn4": {"Vzz_1e21_V_per_m2": 2.93, "asymmetry": 0.35, "isotope": "67Zn", "quadrupole_coupling_size_MHz": 8.64, "highest_NQR_line_MHz": 2.53}}}, "structure": {"cell": {"a": 5.02, "b": 12.102, "c": 6.539, "beta": 112.59}, "sites": [["Ti", "2a", 0, 0, 0], ["Cu", "2d", 0, 0.5, 0.5], ["Zn", "2c", 0, 0, 0.5], ["Zn", "4e", 0.25, 0.25, 0], ["Zn", "8j", 0.1014, 0.3958, 0.2116], ["Zn", "8j", 0.1834, 0.1716, 0.3509]], "relaxed_in": "r²SCAN", "starting_structure": "a calculated one from the Alexandria database"}, "ground_state": {"method": "r²SCAN", "program": "dft", "energy_above_hull_meV_per_atom": 22, "magnetic_order": "antiferromagnetic"}, "notes_on_the_results": {"notes": ["At Cu, a coarser mesh of k-points changes the gradient by 11%.", "By Löwdin's projections, Cu's d orbitals hold 9.81 electrons, and dxy + dx²−y² − (dxz + dyz)/2 − dz² is 0.00, with z along the axis of Vzz. These counts move charge from anions to cations, so they compare only between sites with like neighbours, and to about 0.03 electron. A positive imbalance makes Vzz more positive, but uneven p orbitals, which aren't counted, often outweigh it."]}, "run_times": {"this_property": ["r²SCAN single point with electric field gradients, 2 runs (26 atoms, spin-polarised): 66 s (160 k-points) and 87 s (320 k-points) on 16 vCPUs (AMD EPYC).", "r²SCAN single point (26 atoms, 240 k-points, spin-polarised): 1.8 min on 16 vCPUs (AMD EPYC).", "Together these used 69 vCPU-minutes."]}}